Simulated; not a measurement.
{"subject": "Diffusion of one Co adatom on Co(0001) with Ag in a quarter of its top layer", "series": ["Adatoms on Co(0001) with Ag in a quarter of its top layer, in which the adatom changes", "Co adatoms on Co(0001), with a solute in a quarter of its top layer, in which the solute changes"], "substrate": "The cell has Ag₄Co₆₀ and one adatom, in 10.06 × 10.06 Å at 60°, and is 22.0 Å high. It was cut from the hcp crystal (a = 2.516 Å in RPBE, and r²SCAN+rVV10's c/a of 1.626), with close-packed rows along x, and its lowest 32 atoms are held. The added element's arrangement is a chosen model, p(2×2), and wasn't compared with others, such as mixed, clustered or misfitted ones. In RPBE the slab's moments of over 0.3 μB are all parallel. The clean slab was relaxed in each semilocal method, also from one random shake, which found nothing lower by over 0.02 eV. No other reconstruction was tried, whatever the real face does.", "method": {"RPBE": "Plane-wave PAW in the DFT code, with a cutoff of 420 eV (the middle of a smooth one), 3 × 3 k-points centred on Γ, Gaussian smearing of 0.15 eV extrapolated to zero, and a dipole correction. Spin is collinear, with a free moment. Each site and saddle is converged to 0.03 eV/Å on DFT's own forces, and each saddle's DFT curvature along its path is negative or nearly zero, unless a doubt says otherwise. Forces had an SCF tolerance of 1e-6 eV an atom, which is looser than the default. Each energy had the default, and the program's search for lower electronic states. In a magnetic slab that search keeps the order of the slab's moments.", "r²SCAN+rVV10": "Converged in the same way at its own lattice constant (-2.1%), with a cutoff of 510 eV. RPBE's points didn't give its barriers, so it had a search of its own, from those paths.", "search": "The learned potential PET-OMat-S v1.0.0, corrected to this case's 28 RPBE points, proposed the structures. From 9 unlike places it found 2 sites and traced 1 path between sites, and 5 exchanges with one surface atom, of which DFT followed the lowest if it came within about 0.6 eV of the hops. Every energy here is DFT's, but which sites a saddle joins, and the stability of each point in other directions, rest on that corrected potential.", "left_out": "The energies have no zero-point or thermal part, and no spin–orbit coupling. The cell is neutral, and the surface has no defects but those named."}, "known_errors": ["No measurement on a strained, capped, alloyed or partly covered metal was compared. Against 87 measured barriers on flat faces, mostly of metals, r²SCAN+rVV10's median error is 26% (0.08 eV), more often too high than too low, which misses our mark of 20%. Between cases that share an adatom or a substrate and differ by over 0.1 eV, it has the right order in 169 of 186 pairs, with a mean error of 47% of the mean difference. The measurements have errors too, and those of different laboratories sometimes differ severalfold. On the 67 that all three have, the median errors are 25% in r²SCAN+rVV10, 26% in PBEsol and 19% in RPBE.", "Against 26 measured adsorption energies of metal atoms, nearly all on metals, r²SCAN+rVV10's median error is 26% (0.53 eV; always guessing the measured median gives 15%), and it binds too strongly in 21. That misses our mark of 10%.", "A harder search from other starts, begun on another potential, was made for 24 random cases of this sort. It changed none of 31 barriers by over 0.03 eV, and 2 more had a value in only one of the searches. Rearranged structures are only met by chance, and it met one over 0.1 eV below the usual search's lowest in 1 of those cases. In one its lowest site was 1.6 eV (20%) higher.", "In 15 random cases on flat metals, two more layers with a finer k-mesh and more vacuum changed barriers by a mean of 0.01 eV (2% of their mean size) and at most 0.03 eV, and adsorption energies by a mean of 0.04 eV (1% or less of their mean size) and at most 0.14 eV. In 1 case the larger cell gave no barrier. In one more the two cells' lowest sites were unlike structures, 2.8 eV apart.", "In 11 random cases on flat metals, a wider cell changed barriers by a mean of 0.01 eV (3% of their mean size) and at most 0.07 eV, and adsorption energies by a mean of 0.04 eV (1% of their mean size) and at most 0.11 eV. In one more the two cells' lowest sites were unlike structures, 1.1 eV apart."], "meanings": "An adsorption energy is from the clean slab and the free atom, and is negative where the atom binds. A barrier for hopping is the highest saddle on the lowest route that was found from the adatom's lowest site to a copy of it, less that site's energy. A structure counts as rearranged, and not as a site, if an atom of the slab has left its place, or if the adatom lies over 2 Å below where it would touch the slab from above (by covalent radii). In an exchange the adatom takes a surface atom's place, and that atom becomes the adatom. Its barrier also counts from the lowest site.", "energies_eV": {"barrier for hopping, in the easiest direction": {"RPBE": 0.926, "r²SCAN+rVV10": 0.72}, "barrier for exchange with a surface atom": {"RPBE": 1.243, "r²SCAN+rVV10": 1.321}, "adsorption energy": {"RPBE": -3.723, "r²SCAN+rVV10": -4.323}, "energy after an exchange, from the adatom's lowest site": {"RPBE": -1.214}}, "rates_per_second": {"about": "At 25, 100, 250 and 400 °C, for crossing one copy of that saddle from the site that its barrier counts from, by transition-state theory with no tunnelling or recrossing. Every method takes RPBE's prefactors, which treat the adatom alone, on a held slab, as a quantum harmonic oscillator. The prefactors haven't been checked against measurements, and an error of 0.1 eV in a barrier changes a rate 49-fold at 25 °C and 5.6-fold at 400 °C.", "hopping, in the easiest direction": {"prefactor": "5.5e12, 5.5e12, 5.4e12, 5.4e12 (from vibrations of 3.6, 3.6 and 6.4 THz at the site, and 2.7 and 5.8 THz across the saddle)", "RPBE": "1.2e-3, 1.7e0, 6.5e3, 6.3e5", "r²SCAN+rVV10": "3.7e0, 1.0e3, 6.3e5, 2.2e7"}, "exchange with a surface atom": {"prefactor": "5.5e12, 5.5e12, 5.4e12, 5.4e12 (assumed to be that for hopping in the easiest direction, so these rates may be tenfold off or more)", "RPBE": "5.4e-9, 8.9e-5, 5.8e0, 2.7e3", "r²SCAN+rVV10": "2.6e-10, 7.9e-6, 1.0e0, 7.0e2"}}, "routes_in_RPBE": {"barrier for hopping, in the easiest direction": "Routes of this height span the whole plane. On the corrected potential one of them has 2 moves, of 2.9 and 2.9 Å, and advances by (-2.5, 4.3) Å.", "barrier for exchange with a surface atom": "On the corrected potential the Ag atom that is pushed out ends 6.0 Å from where the adatom was."}, "sites_and_saddles_in_RPBE": {"lowest site": {"place": "an hcp hollow (above an atom of the second layer)", "nearest_neighbours_A": "3 Co at 2.31, 3 Ag at 2.97", "height_over_the_clean_slab's_outermost_atom_A": 0.94, "most_displaced_atom_of_the_slab": "Ag, by 0.19 Å", "adatom's_Bader_charge_e": 0.04, "adatom's_Hirshfeld_moment_muB_along_the_top_layer's": 2.12, "change_in_the_work_function_eV": -0.33, "atoms_around_the_adatom_A": "Co 0.00 0.00 0.00; Co 1.31 -0.76 -1.74; Co 0.00 1.51 -1.74; Co -1.31 -0.76 -1.74; Ag 2.49 1.44 -0.75; Ag 0.00 -2.87 -0.75; Ag -2.49 1.44 -0.76; Co 0.00 0.00 -3.72"}, "saddle of the hop": {"energy_over_the_lowest_site_eV": 0.926, "place": "the site atop an atom", "nearest_neighbours_A": "1 Co at 2.18, 1 Ag at 2.73, 1 Ag at 2.74", "height_over_the_clean_slab's_outermost_atom_A": 1.22, "most_displaced_atom_of_the_slab": "Ag, by 0.16 Å", "adatom's_Bader_charge_e": 0.17, "adatom's_Hirshfeld_moment_muB_along_the_top_layer's": 2.14, "change_in_the_work_function_eV": -0.4, "adatom's_rough_share_of_the_motion_along_the_path": 0.92, "atoms_around_the_adatom_A": "Co 0.00 0.00 0.00; Co -0.03 0.00 -2.18; Ag 1.22 2.19 -1.07; Ag -1.29 -2.17 -1.06; Co 2.45 0.03 -1.98; Co 1.19 -2.16 -1.99; Co -1.27 2.18 -1.98; Co -2.54 -0.01 -1.98"}, "saddle of the exchange": {"energy_over_the_lowest_site_eV": 1.243, "nearest_neighbours_A": "1 Co at 2.21, 1 Co at 2.22, 1 Ag at 2.57", "height_over_the_clean_slab's_outermost_atom_A": 0.81, "most_displaced_atom_of_the_slab": "Ag, by 1.55 Å, with its neighbours 1 Co at 2.57, 2 Co at 2.62 Å", "adatom's_Bader_charge_e": 0.12, "adatom's_Hirshfeld_moment_muB_along_the_top_layer's": 2.09, "change_in_the_work_function_eV": -0.4, "adatom's_rough_share_of_the_motion_along_the_path": 0.59, "atoms_around_the_adatom_A": "Co 0.00 0.00 0.00; Co -0.03 1.49 -1.64; Co 1.27 -0.81 -1.62; Ag -2.18 -1.32 0.34; Co -2.46 1.22 -1.52; Co -0.14 -2.81 -1.52; Co 2.47 1.40 -1.56; Co -0.06 -0.07 -3.53; Ag 1.22 3.59 -0.60; Ag 3.74 -0.79 -0.65; Co -1.28 3.57 -1.61; Co 2.48 -2.94 -1.61"}, "end of the exchange": {"energy_over_the_lowest_site_eV": -1.214, "nearest_neighbours_A": "3 Co at 2.45, 2 Co at 2.47, 2 Co at 2.48, 2 Co at 2.49", "height_over_the_clean_slab's_outermost_atom_A": -0.77, "most_displaced_atom_of_the_slab": "Ag, by 3.39 Å, with its neighbours 1 Co at 2.64, 1 Co at 2.71, 1 Co at 2.72, 1 Ag at 3.12, 1 Ag at 3.13 Å", "place": "in the place of the atom that it pushed out", "adatom's_Bader_charge_e": 0.0, "adatom's_Hirshfeld_moment_muB_along_the_top_layer's": 1.72, "change_in_the_work_function_eV": -0.4, "atoms_around_the_adatom_A": "Co 0.00 0.00 0.00; Co 1.26 0.73 -1.96; Co 0.00 -1.45 -1.97; Co -1.26 0.73 -1.97; Co 1.24 -2.14 -0.01; Co -1.23 2.14 -0.01; Co -1.24 -2.15 0.01; Co -2.48 0.01 0.00; Co 2.49 0.00 0.00; Co 1.25 2.16 0.00; Co 2.51 -1.45 -1.98; Co 0.00 2.90 -1.98; Co -2.51 -1.45 -1.98; Ag -2.64 -1.52 2.24; Co 0.00 0.00 -4.02"}, "other site 1": {"energy_over_the_lowest_site_eV": 0.1, "place": "an fcc hollow (above no atom of the second layer)", "nearest_neighbours_A": "3 Co at 2.32, 3 Ag at 2.99", "height_over_the_clean_slab's_outermost_atom_A": 0.98, "most_displaced_atom_of_the_slab": "Ag, by 0.18 Å", "adatom's_Bader_charge_e": 0.05, "adatom's_Hirshfeld_moment_muB_along_the_top_layer's": 2.15, "change_in_the_work_function_eV": -0.35, "atoms_around_the_adatom_A": "Co 0.00 0.00 0.00; Co 0.00 -1.51 -1.76; Co 1.31 0.75 -1.76; Co -1.31 0.75 -1.76; Ag -2.50 -1.44 -0.81; Ag 2.50 -1.44 -0.81; Ag 0.00 2.88 -0.81; Co 1.28 -0.74 -3.71; Co -1.28 -0.74 -3.71; Co 0.00 1.48 -3.71"}}, "in_the_other_searches": {"r²SCAN+rVV10": {"lowest site": {"place": "an fcc hollow (above no atom of the second layer)", "nearest_neighbours_A": "3 Co at 2.31, 3 Ag at 2.93", "size_of_the_adatom's_moment_muB": 2.34}, "saddle of the easiest hop": {"place": "the site atop an atom", "nearest_neighbours_A": "1 Co at 2.17, 1 Ag at 2.66, 1 Ag at 2.72", "size_of_the_adatom's_moment_muB": 2.18}}}, "clean_surface": {"work_function_eV": {"RPBE": 4.64, "r²SCAN+rVV10": 4.97}, "top_layer's_d_band_centre_from_the_Fermi_level_eV": {"RPBE": {"Ag": -4.03}}, "largest_Hirshfeld_moment_of_an_atom_muB": {"RPBE": 1.77, "r²SCAN+rVV10": 1.92}}, "free_atom": {"moment_muB": {"RPBE": 3.0, "r²SCAN+rVV10": 3.0}}, "run_times": ["r²SCAN+rVV10 relaxation of a bulk metal in the DFT code (2 atoms): 14 s on 8 vCPUs (AMD EPYC).", "r²SCAN+rVV10 relaxation of a clean slab (64 atoms): 391 s on 16 vCPUs (AMD EPYC).", "RPBE relaxation of a bulk metal in the DFT code (2 atoms): 13 s on 8 vCPUs (AMD EPYC).", "RPBE relaxation of a clean slab, 2 runs (64 atoms): 52 to 230 s each on 16 vCPUs (AMD EPYC).", "search for sites and paths on the learned potential PET-OMat-S v1.0.0 (65 atoms): 252 s on 8 vCPUs (AMD EPYC).", "RPBE single points that steer the search in the DFT code, 7 runs (65 atoms): 132 to 793 s each on 16 vCPUs (AMD EPYC, AMD EPYC 9755, Intel Xeon, Intel Xeon 6975P-C).", "search for sites and paths on the learned potential PET-OMat-S v1.0.0, corrected to the DFT points so far, 8 runs (65 atoms): 201 to 348 s each on 8 vCPUs (AMD EPYC, Intel Xeon).", "RPBE points that settle a minimum, and its search for lower states, in the DFT code, 3 runs (65 atoms): 181 to 267 s each on 16 vCPUs (AMD EPYC).", "RPBE points that settle a saddle, and its search for lower states, in the DFT code, 3 runs (65 atoms): 255 to 2,469 s each on 16 vCPUs (AMD EPYC, AMD EPYC 9755, Intel Xeon).", "RPBE single point of a clean slab, with the search for lower states, in the DFT code (64 atoms): 365 s on 16 vCPUs (AMD EPYC 9755).", "RPBE states of a free atom in the DFT code (1 atoms): 30 s on 8 vCPUs (AMD EPYC).", "RPBE single points for the adatom's vibrations in the DFT code, 2 runs (65 atoms): 915 to 1,216 s each on 16 vCPUs (AMD EPYC, Intel Xeon).", "r²SCAN+rVV10 single point of a clean slab, with the search for lower states, in the DFT code (64 atoms): 960 s on 16 vCPUs (Intel Xeon).", "r²SCAN+rVV10 states of a free atom in the DFT code (1 atoms): 152 s on 8 vCPUs (AMD EPYC).", "r²SCAN+rVV10 points that settle a minimum, and its search for lower states, in the DFT code, 3 runs (65 atoms): 392 to 942 s each on 16 vCPUs (AMD EPYC, Intel Xeon).", "r²SCAN+rVV10 points that settle a saddle, and its search for lower states, in the DFT code, 3 runs (65 atoms): 854 to 1,612 s each on 16 vCPUs (AMD EPYC, AMD EPYC 9755).", "r²SCAN+rVV10 single points that steer the search in the DFT code, 5 runs (65 atoms): 168 to 494 s each on 16 vCPUs (AMD EPYC, Intel Xeon 6975P-C)."]}